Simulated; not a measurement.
{"material": "amorphous Sm₀.₉Ga₀.₁O₁.₅ on GaN", "family": "amorphous insulators on GaN and silicon carbide", "design": {"channel": "GaN", "host": "Sm", "guest": "Ga", "share": 0.1, "nitrogen": 0}, "what": "one periodic stack of amorphous Sm₀.₉Ga₀.₁O₁.₅ and GaN(0001), with two interfaces", "formula": "Ga124Sm36H18N120O69", "method": "Quenched from the melt with the learned potential PET-MAD, and partly relaxed in r²SCAN (our DFT code) with the channel's inner planes held. The barriers use this stack's line-up, HSE06 edges for the channel, and dielectric-dependent PBE0 edges for the vibrating glass. The channel is two mirrored halves, whose backs are capped with hydrogen and face each other across a gap.", "check_against_measurements": {"summary": "Barriers for holes were compared with 18 photoemission values from three groups, mostly of simple oxides on GaN. A change of insulator within one group's values was 0.63 eV off, against 1.03 eV for predicting no change, but among the metal oxides alone it was hardly better than predicting no change. Barriers for electrons failed the same check (1.6 eV off, no better than no change), and oxynitrides, the interface's own dipole and the other properties are unchecked.", "properties": {"barrier for holes": {"bar": "missed, with an error in a change of 0.63 eV, where 0.5 was allowed and predicting no change gives 1.03", "least_change_taken_as_resolved": "0.65 eV"}}, "failed": {"barrier for electrons": "an error in a change of 1.63 eV, against a bar of 0.50 and 1.60 for predicting no change"}}, "known_limit": "Against 12 measured cases on GaN and SiC, ten of this method's conduction edges were within about 0.8 eV, as often high as low. MgO's was about 3 eV too low, and that of an oxide of Al and Ti 1.5 eV too high. So a change in the barrier for electrons between insulators was no better than predicting none. Where our DFT code holds a lanthanide's 4f shell in the core, it uses pslibrary's PAW files with an added f projector. That projector was set by agreement with VASP, so a repeat in VASP isn't wholly independent.", "caveats": ["The learned potential treated Sm as Y. DFT has Sm with its 4f shell in the core, so the edges leave out any 4f levels.", "By our own rule, a cell is partly crystallised if its cations' strongest Bragg peak is over half a perfect crystal's. Glassy ones have 0.15 to 0.4 of it, and some lie between.", "The hybrid's gaps of these glasses can miss those of real films by about 2 eV either way. Silica's is 9.9 eV against a measured 8.9 (Afanas'ev and Stesmans, 2000), and MgO's barriers on GaN are 2.3 eV for holes and 0.1 for electrons, against a measured 1.2 and 2.8 (Supardan and colleagues, 2019)."], "quench_ps": 13.8, "partly_crystallised": false, "strongest_bragg_peak_of_the_cations": 0.323, "barriers_ev": {"electrons": 0.743, "holes": 1.405}, "r2scan_gap_at_one_k_point_ev": 1.549, "largest_force_left_ev_angstrom": 0.135, "structure_from_learned_potential": {"lattice_angstrom": [[9.567, 5.524, 0.0], [-9.567, 5.524, 0.0], [0.0, 0.0, 45.529]], "sites_fractional": [["Ga", 0.002, 0.4996, 0.616], ["Ga", 0.1743, 0.8307, 0.6178], ["Ga", 0.0017, 0.9983, 0.6184], ["Ga", 0.1579, 0.3288, 0.617], ["Ga", 0.3427, 0.668, 0.6172], ["Ga", 0.3283, 0.1676, 0.6169], ["Ga", 0.498, 0.4972, 0.6159], ["Ga", 0.6733, 0.8318, 0.6173], ["Ga", 0.5025, 0.9985, 0.6166], ["Ga", 0.6568, 0.328, 0.6161], ["Ga", 0.843, 0.6677, 0.6175], ["Ga", 0.8286, 0.1686, 0.6158], ["N", 0.1723, 0.6651, 0.6025], ["N", 0.3352, 0.0016, 0.6033], ["N", 0.1625, 0.1649, 0.6023], ["N", 0.3297, 0.4957, 0.6028], ["N", 0.5067, 0.8338, 0.6023], ["N", 0.4946, 0.3312, 0.6014], ["N", 0.6708, 0.6636, 0.6031], ["N", 0.8361, 0.0016, 0.6033], ["N", 0.663, 0.1656, 0.6013], ["N", 0.8312, 0.4962, 0.6031], ["N", 0.0069, 0.8346, 0.6032], ["N", 0.9969, 0.3322, 0.6015], ["Ga", 0.1677, 0.6667, 0.5597], ["Ga", 0.3335, 0.0003, 0.56], ["Ga", 0.1659, 0.1663, 0.5597], ["Ga", 0.3324, 0.4993, 0.5597], ["Ga", 0.501, 0.8335, 0.5596], ["Ga", 0.4991, 0.3328, 0.5591], ["Ga", 0.6675, 0.6663, 0.5599], ["Ga", 0.834, 0.0002, 0.56], ["Ga", 0.6661, 0.1664, 0.559], ["Ga", 0.8329, 0.4995, 0.5598], ["Ga", 0.0012, 0.8339, 0.56], ["Ga", 0.9998, 0.3332, 0.5591], ["N", 0.0, 0.5, 0.5452], ["N", 0.1667, 0.8333, 0.5452], ["N", 0.0, 0.0, 0.5452], ["N", 0.1667, 0.3333, 0.5452], ["N", 0.3333, 0.6667, 0.5452], ["N", 0.3333, 0.1667, 0.5452], ["N", 0.5, 0.5, 0.5452], ["N", 0.6667, 0.8333, 0.5452], ["N", 0.5, 0.0, 0.5452], ["N", 0.6667, 0.3333, 0.5452], ["N", 0.8333, 0.6667, 0.5452], ["N", 0.8333, 0.1667, 0.5452], ["Ga", 0.0, 0.5, 0.5022], ["Ga", 0.1667, 0.8333, 0.5022], ["Ga", 0.0, 0.0, 0.5022], ["Ga", 0.1667, 0.3333, 0.5022], ["Ga", 0.3333, 0.6667, 0.5022], ["Ga", 0.3333, 0.1667, 0.5022], ["Ga", 0.5, 0.5, 0.5022], ["Ga", 0.6667, 0.8333, 0.5022], ["Ga", 0.5, 0.0, 0.5022], ["Ga", 0.6667, 0.3333, 0.5022], ["Ga", 0.8333, 0.6667, 0.5022], ["Ga", 0.8333, 0.1667, 0.5022], ["N", 0.1667, 0.6667, 0.4881], ["N", 0.3333, 1.0, 0.4881], ["N", 0.1667, 0.1667, 0.4881], ["N", 0.3333, 0.5, 0.4881], ["N", 0.5, 0.8333, 0.4881], ["N", 0.5, 0.3333, 0.4881], ["N", 0.6667, 0.6667, 0.4881], ["N", 0.8333, 1.0, 0.4881], ["N", 0.6667, 0.1667, 0.4881], ["N", 0.8333, 0.5, 0.4881], ["N", 0.0, 0.8333, 0.4881], ["N", 1.0, 0.3333, 0.4881], ["Ga", 0.1667, 0.6667, 0.4451], ["Ga", 0.3333, 1.0, 0.4451], ["Ga", 0.1667, 0.1667, 0.4451], ["Ga", 0.3333, 0.5, 0.4451], ["Ga", 0.5, 0.8333, 0.4451], ["Ga", 0.5, 0.3333, 0.4451], ["Ga", 0.6667, 0.6667, 0.4451], ["Ga", 0.8333, 1.0, 0.4451], ["Ga", 0.6667, 0.1667, 0.4451], ["Ga", 0.8333, 0.5, 0.4451], ["Ga", 0.0, 0.8333, 0.4451], ["Ga", 1.0, 0.3333, 0.4451], ["N", 0.0, 0.5, 0.4311], ["N", 0.1667, 0.8333, 0.4311], ["N", 0.0, 0.0, 0.4311], ["N", 0.1667, 0.3333, 0.4311], ["N", 0.3333, 0.6667, 0.4311], ["N", 0.3333, 0.1667, 0.4311], ["N", 0.5, 0.5, 0.4311], ["N", 0.6667, 0.8333, 0.4311], ["N", 0.5, 0.0, 0.4311], ["N", 0.6667, 0.3333, 0.4311], ["N", 0.8333, 0.6667, 0.4311], ["N", 0.8333, 0.1667, 0.4311], ["Ga", 0.0, 0.5, 0.3881], ["Ga", 0.1667, 0.8333, 0.3881], ["Ga", 0.0, 0.0, 0.3881], ["Ga", 0.1667, 0.3333, 0.3881], ["Ga", 0.3333, 0.6667, 0.3881], ["Ga", 0.3333, 0.1667, 0.3881], ["Ga", 0.5, 0.5, 0.3881], ["Ga", 0.6667, 0.8333, 0.3881], ["Ga", 0.5, 0.0, 0.3881], ["Ga", 0.6667, 0.3333, 0.3881], ["Ga", 0.8333, 0.6667, 0.3881], ["Ga", 0.8333, 0.1667, 0.3881], ["N", 0.1667, 0.6667, 0.374], ["N", 0.3333, 1.0, 0.374], ["N", 0.1667, 0.1667, 0.374], ["N", 0.3333, 0.5, 0.374], ["N", 0.5, 0.8333, 0.374], ["N", 0.5, 0.3333, 0.374], ["N", 0.6667, 0.6667, 0.374], ["N", 0.8333, 1.0, 0.374], ["N", 0.6667, 0.1667, 0.374], ["N", 0.8333, 0.5, 0.374], ["N", 0.0, 0.8333, 0.374], ["N", 1.0, 0.3333, 0.374], ["H", 0.3333, 1.0, 0.3516], ["H", 0.1667, 0.1667, 0.3516], ["H", 0.3333, 0.5, 0.3516], ["H", 0.5, 0.8333, 0.3516], ["H", 0.6667, 0.6667, 0.3516], ["H", 0.6667, 0.1667, 0.3516], ["H", 0.8333, 0.5, 0.3516], ["H", 0.0, 0.8333, 0.3516], ["H", 1.0, 0.3333, 0.3516], ["Ga", 0.9997, 0.4987, 0.0007], ["Ga", 0.1713, 0.8304, 0.0003], ["Ga", 0.9982, 0.002, 0.0015], ["Ga", 0.1643, 0.33, 0.9979], ["Ga", 0.3285, 0.6608, 0.9985], ["Ga", 0.3277, 0.1595, 0.0001], ["Ga", 0.4992, 0.5005, 0.9976], ["Ga", 0.6651, 0.8345, 0.0089], ["Ga", 0.4986, 0.0004, 0.0008], ["Ga", 0.6672, 0.3375, 0.0002], ["Ga", 0.84, 0.6743, 0.9998], ["Ga", 0.8271, 0.1678, 0.0009], ["N", 0.1668, 0.6636, 0.0149], ["N", 0.3333, 0.9984, 0.0152], ["N", 0.1651, 0.1676, 0.0145], ["N", 0.332, 0.4968, 0.013], ["N", 0.4953, 0.8296, 0.0143], ["N", 0.4964, 0.3328, 0.0129], ["N", 0.6673, 0.6667, 0.0137], ["N", 0.8311, 0.0017, 0.0157], ["N", 0.6624, 0.1687, 0.0151], ["N", 0.8342, 0.5048, 0.0142], ["N", 0.0049, 0.8371, 0.0143], ["N", 0.9991, 0.3307, 0.014], ["Ga", 0.1667, 0.6664, 0.0571], ["Ga", 0.333, 0.0001, 0.0573], ["Ga", 0.1673, 0.1679, 0.0569], ["Ga", 0.3329, 0.4992, 0.056], ["Ga", 0.4967, 0.8326, 0.0579], ["Ga", 0.4993, 0.333, 0.0562], ["Ga", 0.6666, 0.664, 0.0576], ["Ga", 0.8352, 0.0023, 0.0585], ["Ga", 0.6661, 0.1672, 0.0573], ["Ga", 0.8337, 0.5004, 0.0569], ["Ga", 0.0013, 0.8338, 0.0569], ["Ga", 0.001, 0.3334, 0.0567], ["N", 0.0, 0.5, 0.0711], ["N", 0.1667, 0.8333, 0.0711], ["N", 0.0, 0.0, 0.0711], ["N", 0.1667, 0.3333, 0.0711], ["N", 0.3333, 0.6667, 0.0711], ["N", 0.3333, 0.1667, 0.0711], ["N", 0.5, 0.5, 0.0711], ["N", 0.6667, 0.8333, 0.0711], ["N", 0.5, 0.0, 0.0711], ["N", 0.6667, 0.3333, 0.0711], ["N", 0.8333, 0.6667, 0.0711], ["N", 0.8333, 0.1667, 0.0711], ["Ga", 0.0, 0.5, 0.1141], ["Ga", 0.1667, 0.8333, 0.1141], ["Ga", 0.0, 0.0, 0.1141], ["Ga", 0.1667, 0.3333, 0.1141], ["Ga", 0.3333, 0.6667, 0.1141], ["Ga", 0.3333, 0.1667, 0.1141], ["Ga", 0.5, 0.5, 0.1141], ["Ga", 0.6667, 0.8333, 0.1141], ["Ga", 0.5, 0.0, 0.1141], ["Ga", 0.6667, 0.3333, 0.1141], ["Ga", 0.8333, 0.6667, 0.1141], ["Ga", 0.8333, 0.1667, 0.1141], ["N", 0.1667, 0.6667, 0.1281], ["N", 0.3333, 1.0, 0.1281], ["N", 0.1667, 0.1667, 0.1281], ["N", 0.3333, 0.5, 0.1281], ["N", 0.5, 0.8333, 0.1281], ["N", 0.5, 0.3333, 0.1281], ["N", 0.6667, 0.6667, 0.1281], ["N", 0.8333, 1.0, 0.1281], ["N", 0.6667, 0.1667, 0.1281], ["N", 0.8333, 0.5, 0.1281], ["N", 0.0, 0.8333, 0.1281], ["N", 1.0, 0.3333, 0.1281], ["Ga", 0.1667, 0.6667, 0.1711], ["Ga", 0.3333, 1.0, 0.1711], ["Ga", 0.1667, 0.1667, 0.1711], ["Ga", 0.3333, 0.5, 0.1711], ["Ga", 0.5, 0.8333, 0.1711], ["Ga", 0.5, 0.3333, 0.1711], ["Ga", 0.6667, 0.6667, 0.1711], ["Ga", 0.8333, 1.0, 0.1711], ["Ga", 0.6667, 0.1667, 0.1711], ["Ga", 0.8333, 0.5, 0.1711], ["Ga", 0.0, 0.8333, 0.1711], ["Ga", 1.0, 0.3333, 0.1711], ["N", 0.0, 0.5, 0.1852], ["N", 0.1667, 0.8333, 0.1852], ["N", 0.0, 0.0, 0.1852], ["N", 0.1667, 0.3333, 0.1852], ["N", 0.3333, 0.6667, 0.1852], ["N", 0.3333, 0.1667, 0.1852], ["N", 0.5, 0.5, 0.1852], ["N", 0.6667, 0.8333, 0.1852], ["N", 0.5, 0.0, 0.1852], ["N", 0.6667, 0.3333, 0.1852], ["N", 0.8333, 0.6667, 0.1852], ["N", 0.8333, 0.1667, 0.1852], ["Ga", 0.0, 0.5, 0.2282], ["Ga", 0.1667, 0.8333, 0.2282], ["Ga", 0.0, 0.0, 0.2282], ["Ga", 0.1667, 0.3333, 0.2282], ["Ga", 0.3333, 0.6667, 0.2282], ["Ga", 0.3333, 0.1667, 0.2282], ["Ga", 0.5, 0.5, 0.2282], ["Ga", 0.6667, 0.8333, 0.2282], ["Ga", 0.5, 0.0, 0.2282], ["Ga", 0.6667, 0.3333, 0.2282], ["Ga", 0.8333, 0.6667, 0.2282], ["Ga", 0.8333, 0.1667, 0.2282], ["N", 0.1667, 0.6667, 0.2422], ["N", 0.3333, 1.0, 0.2422], ["N", 0.1667, 0.1667, 0.2422], ["N", 0.3333, 0.5, 0.2422], ["N", 0.5, 0.8333, 0.2422], ["N", 0.5, 0.3333, 0.2422], ["N", 0.6667, 0.6667, 0.2422], ["N", 0.8333, 1.0, 0.2422], ["N", 0.6667, 0.1667, 0.2422], ["N", 0.8333, 0.5, 0.2422], ["N", 0.0, 0.8333, 0.2422], ["N", 1.0, 0.3333, 0.2422], ["H", 0.3333, 1.0, 0.2646], ["H", 0.1667, 0.1667, 0.2646], ["H", 0.3333, 0.5, 0.2646], ["H", 0.5, 0.8333, 0.2646], ["H", 0.6667, 0.6667, 0.2646], ["H", 0.6667, 0.1667, 0.2646], ["H", 0.8333, 0.5, 0.2646], ["H", 0.0, 0.8333, 0.2646], ["H", 1.0, 0.3333, 0.2646], ["Sm", 0.446, 0.1211, 0.6811], ["Sm", 0.437, 0.6448, 0.8688], ["O", 0.5124, 0.5168, 0.9573], ["O", 0.6815, 0.3541, 0.96], ["O", 0.372, 0.4324, 0.8908], ["O", 0.8697, 0.6796, 0.6584], ["Sm", 0.7226, 0.7336, 0.8179], ["O", 0.7494, 0.3909, 0.8503], ["O", 0.3815, 0.2552, 0.7802], ["O", 0.175, 0.8455, 0.9], ["Ga", 0.607, 0.347, 0.7314], ["O", 0.0054, 0.4996, 0.6565], ["O", 0.6243, 0.307, 0.6562], ["Sm", 0.5595, 0.8948, 0.7975], ["O", 0.9847, 0.5227, 0.9004], ["Sm", 0.6805, 0.7111, 0.9309], ["O", 0.5497, 0.7757, 0.9075], ["O", 0.7931, 0.0223, 0.7803], ["O", 0.5993, 0.7046, 0.7163], ["Sm", 0.9411, 0.131, 0.6815], ["Sm", 0.1906, 0.6287, 0.6819], ["O", 0.847, 0.9462, 0.9051], ["Sm", 0.1119, 0.9452, 0.9376], ["Sm", 0.2476, 0.1352, 0.7432], ["Sm", 0.7582, 0.1782, 0.7475], ["O", 0.8158, 0.1844, 0.656], ["O", 0.9214, 0.817, 0.7276], ["Sm", 0.77, 0.8674, 0.7429], ["O", 0.6121, 0.7412, 0.7784], ["O", 0.187, 0.8271, 0.9605], ["O", 0.7814, 0.1847, 0.9042], ["O", 0.0705, 0.3103, 0.8955], ["O", 0.1295, 0.3096, 0.6577], ["Sm", 0.6735, 0.9749, 0.8817], ["O", 0.012, 0.3227, 0.7696], ["O", 0.8377, 0.6556, 0.7947], ["O", 0.2134, 0.9619, 0.7769], ["O", 0.4955, 0.9874, 0.9611], ["Ga", 0.1211, 0.6813, 0.8786], ["O", 0.1802, 0.1068, 0.9012], ["O", 0.5544, 0.5521, 0.8397], ["O", 0.3141, 0.1778, 0.6576], ["O", 0.4986, 0.2559, 0.9074], ["Sm", 0.3643, 0.3167, 0.9324], ["Sm", 0.6778, 0.6299, 0.6794], ["O", 0.3018, 0.4726, 0.7801], ["Sm", 0.3582, 0.828, 0.9294], ["O", 0.3738, 0.6796, 0.6575], ["Sm", 0.5874, 0.414, 0.8713], ["Sm", 0.8988, 0.3343, 0.869], ["O", 0.1502, 0.2155, 0.8381], ["O", 0.4308, 0.3021, 0.7184], ["O", 0.3818, 0.7798, 0.7181], ["Sm", 0.2453, 0.8201, 0.7453], ["Sm", 0.8363, 0.4609, 0.8069], ["O", 0.1587, 0.322, 0.9564], ["Sm", 0.8138, 0.3633, 0.679], ["Ga", 0.208, 0.3481, 0.8685], ["O", 0.7335, 0.3839, 0.7636], ["Sm", 0.4163, 0.6301, 0.7457], ["O", 0.2612, 0.4946, 0.8412], ["Sm", 0.3113, 0.3515, 0.6815], ["Sm", 0.8957, 0.6188, 0.7442], ["O", 0.578, 0.0893, 0.7852], ["Sm", 0.8463, 0.5283, 0.9352], ["Sm", 0.6179, 0.166, 0.9335], ["O", 0.6209, 0.1995, 0.7154], ["O", 0.2644, 0.6531, 0.8941], ["Sm", 0.0519, 0.8526, 0.684], ["O", 0.978, 0.0045, 0.9618], ["O", 0.1912, 0.8169, 0.6582], ["O", 0.506, 0.9936, 0.6573], ["O", 0.9254, 0.3089, 0.7133], ["O", 0.2625, 0.9895, 0.7143], ["O", 0.7995, 0.1531, 0.9618], ["Sm", 0.9593, 0.1783, 0.8078], ["O", 0.4916, 0.4915, 0.6568], ["O", 0.3506, 0.7498, 0.7807], ["Sm", 0.1481, 0.4935, 0.9308], ["O", 0.8578, 0.108, 0.8517], ["O", 0.2441, 0.4845, 0.7151], ["O", 0.2734, 0.9457, 0.8371], ["O", 0.4309, 0.2402, 0.8433], ["Sm", 0.3679, 0.3826, 0.8135], ["Sm", 0.9438, 0.1449, 0.9329], ["O", 0.9982, 0.4947, 0.9608], ["O", 0.4902, 0.9997, 0.8974], ["O", 0.3184, 0.6511, 0.9585], ["O", 0.0025, 0.9944, 0.6596], ["O", 0.738, 0.4996, 0.7102], ["O", 0.9618, 0.3658, 0.8223], ["O", 0.7485, 0.0132, 0.7159], ["O", 0.5875, 0.8318, 0.842], ["O", 0.937, 0.8783, 0.8349], ["O", 0.6909, 0.8214, 0.6578], ["Ga", 0.0875, 0.3434, 0.7327], ["O", 0.0554, 0.6371, 0.7787], ["Sm", 0.343, 0.0633, 0.8777], ["Sm", 0.1678, 0.5414, 0.8006], ["Sm", 0.0772, 0.8119, 0.8121], ["O", 0.7154, 0.5785, 0.9048], ["O", 0.0683, 0.6428, 0.8404], ["O", 0.2961, 0.133, 0.9603], ["Sm", 0.0007, 0.0319, 0.8681], ["Sm", 0.5509, 0.8588, 0.6836], ["Sm", 0.4055, 0.1033, 0.8043], ["O", 0.8506, 0.7012, 0.9593], ["O", 0.1083, 0.1916, 0.7203], ["O", 0.0749, 0.6819, 0.7158]]}, "structure_after_r2scan": {"lattice_angstrom": [[9.567, 5.524, 0.0], [-9.567, 5.524, 0.0], [0.0, 0.0, 45.529]], "sites_fractional": [["Ga", 0.9996, 0.4988, 0.6138], ["Ga", 0.1739, 0.8317, 0.6165], ["Ga", 0.0013, 0.9993, 0.6154], ["Ga", 0.1537, 0.3266, 0.6148], ["Ga", 0.3417, 0.6665, 0.6162], ["Ga", 0.327, 0.1681, 0.6148], ["Ga", 0.4989, 0.4985, 0.6137], ["Ga", 0.6746, 0.8345, 0.6166], ["Ga", 0.5007, 0.9994, 0.615], ["Ga", 0.6551, 0.3278, 0.6145], ["Ga", 0.8424, 0.6666, 0.6163], ["Ga", 0.8264, 0.1703, 0.6147], ["N", 0.1722, 0.6655, 0.6019], ["N", 0.3339, 0.0021, 0.6021], ["N", 0.162, 0.1655, 0.6005], ["N", 0.3282, 0.4946, 0.6019], ["N", 0.5062, 0.8336, 0.602], ["N", 0.4936, 0.3314, 0.6001], ["N", 0.6721, 0.6666, 0.6025], ["N", 0.8351, 0.0039, 0.6023], ["N", 0.6609, 0.1658, 0.6002], ["N", 0.829, 0.4955, 0.6018], ["N", 0.006, 0.8333, 0.6021], ["N", 0.994, 0.3318, 0.6], ["Ga", 0.168, 0.667, 0.5593], ["Ga", 0.3334, 0.0004, 0.5594], ["Ga", 0.1661, 0.1666, 0.5586], ["Ga", 0.332, 0.4992, 0.5593], ["Ga", 0.5011, 0.8335, 0.5594], ["Ga", 0.4991, 0.3328, 0.5583], ["Ga", 0.6681, 0.6672, 0.5595], ["Ga", 0.8336, 0.0007, 0.5595], ["Ga", 0.666, 0.1666, 0.5584], ["Ga", 0.8323, 0.4994, 0.5592], ["Ga", 0.0011, 0.8334, 0.5595], ["Ga", 0.9993, 0.333, 0.5583], ["N", 0.0, 0.5, 0.5452], ["N", 0.1667, 0.8333, 0.5452], ["N", 0.0, 0.0, 0.5452], ["N", 0.1667, 0.3333, 0.5452], ["N", 0.3333, 0.6667, 0.5452], ["N", 0.3333, 0.1667, 0.5452], ["N", 0.5, 0.5, 0.5452], ["N", 0.6667, 0.8333, 0.5452], ["N", 0.5, 0.0, 0.5452], ["N", 0.6667, 0.3333, 0.5452], ["N", 0.8333, 0.6667, 0.5452], ["N", 0.8333, 0.1667, 0.5452], ["Ga", 0.0, 0.5, 0.5022], ["Ga", 0.1667, 0.8333, 0.5022], ["Ga", 0.0, 0.0, 0.5022], ["Ga", 0.1667, 0.3333, 0.5022], ["Ga", 0.3333, 0.6667, 0.5022], ["Ga", 0.3333, 0.1667, 0.5022], ["Ga", 0.5, 0.5, 0.5022], ["Ga", 0.6667, 0.8333, 0.5022], ["Ga", 0.5, 0.0, 0.5022], ["Ga", 0.6667, 0.3333, 0.5022], ["Ga", 0.8333, 0.6667, 0.5022], ["Ga", 0.8333, 0.1667, 0.5022], ["N", 0.1667, 0.6667, 0.4881], ["N", 0.3333, 1.0, 0.4881], ["N", 0.1667, 0.1667, 0.4881], ["N", 0.3333, 0.5, 0.4881], ["N", 0.5, 0.8333, 0.4881], ["N", 0.5, 0.3333, 0.4881], ["N", 0.6667, 0.6667, 0.4881], ["N", 0.8333, 1.0, 0.4881], ["N", 0.6667, 0.1667, 0.4881], ["N", 0.8333, 0.5, 0.4881], ["N", 0.0, 0.8333, 0.4881], ["N", 1.0, 0.3333, 0.4881], ["Ga", 0.1667, 0.6667, 0.4451], ["Ga", 0.3333, 1.0, 0.4451], ["Ga", 0.1667, 0.1667, 0.4451], ["Ga", 0.3333, 0.5, 0.4451], ["Ga", 0.5, 0.8333, 0.4451], ["Ga", 0.5, 0.3333, 0.4451], ["Ga", 0.6667, 0.6667, 0.4451], ["Ga", 0.8333, 1.0, 0.4451], ["Ga", 0.6667, 0.1667, 0.4451], ["Ga", 0.8333, 0.5, 0.4451], ["Ga", 0.0, 0.8333, 0.4451], ["Ga", 1.0, 0.3333, 0.4451], ["N", 0.0, 0.5, 0.4311], ["N", 0.1667, 0.8333, 0.4311], ["N", 0.0, 0.0, 0.4311], ["N", 0.1667, 0.3333, 0.4311], ["N", 0.3333, 0.6667, 0.4311], ["N", 0.3333, 0.1667, 0.4311], ["N", 0.5, 0.5, 0.4311], ["N", 0.6667, 0.8333, 0.4311], ["N", 0.5, 0.0, 0.4311], ["N", 0.6667, 0.3333, 0.4311], ["N", 0.8333, 0.6667, 0.4311], ["N", 0.8333, 0.1667, 0.4311], ["Ga", 0.0, 0.5, 0.3881], ["Ga", 0.1667, 0.8333, 0.3881], ["Ga", 0.0, 0.0, 0.3881], ["Ga", 0.1667, 0.3333, 0.3881], ["Ga", 0.3333, 0.6667, 0.3881], ["Ga", 0.3333, 0.1667, 0.3881], ["Ga", 0.5, 0.5, 0.3881], ["Ga", 0.6667, 0.8333, 0.3881], ["Ga", 0.5, 0.0, 0.3881], ["Ga", 0.6667, 0.3333, 0.3881], ["Ga", 0.8333, 0.6667, 0.3881], ["Ga", 0.8333, 0.1667, 0.3881], ["N", 0.1667, 0.6667, 0.374], ["N", 0.3333, 1.0, 0.374], ["N", 0.1667, 0.1667, 0.374], ["N", 0.3333, 0.5, 0.374], ["N", 0.5, 0.8333, 0.374], ["N", 0.5, 0.3333, 0.374], ["N", 0.6667, 0.6667, 0.374], ["N", 0.8333, 1.0, 0.374], ["N", 0.6667, 0.1667, 0.374], ["N", 0.8333, 0.5, 0.374], ["N", 0.0, 0.8333, 0.374], ["N", 1.0, 0.3333, 0.374], ["H", 0.3333, 1.0, 0.3516], ["H", 0.1667, 0.1667, 0.3516], ["H", 0.3333, 0.5, 0.3516], ["H", 0.5, 0.8333, 0.3516], ["H", 0.6667, 0.6667, 0.3516], ["H", 0.6667, 0.1667, 0.3516], ["H", 0.8333, 0.5, 0.3516], ["H", 0.0, 0.8333, 0.3516], ["H", 1.0, 0.3333, 0.3516], ["Ga", 0.0009, 0.4983, 0.0012], ["Ga", 0.174, 0.8299, 0.9999], ["Ga", 0.9991, 0.0038, 0.0022], ["Ga", 0.1676, 0.3324, 0.9989], ["Ga", 0.3316, 0.6611, 0.9995], ["Ga", 0.3295, 0.1595, 0.0008], ["Ga", 0.5024, 0.5034, 0.9987], ["Ga", 0.6668, 0.8364, 0.01], ["Ga", 0.5021, 0.0018, 0.0024], ["Ga", 0.6667, 0.3394, 0.0016], ["Ga", 0.8446, 0.6776, 0.0009], ["Ga", 0.8295, 0.1699, 0.0016], ["N", 0.1684, 0.6637, 0.0149], ["N", 0.3344, 0.9975, 0.0154], ["N", 0.1671, 0.1686, 0.0148], ["N", 0.3346, 0.498, 0.0139], ["N", 0.4966, 0.8299, 0.0152], ["N", 0.4959, 0.3337, 0.0139], ["N", 0.6715, 0.6696, 0.0142], ["N", 0.8324, 0.0038, 0.0162], ["N", 0.6652, 0.1717, 0.0157], ["N", 0.8363, 0.5063, 0.0145], ["N", 0.0102, 0.8406, 0.0146], ["N", 0.0018, 0.332, 0.0145], ["Ga", 0.1668, 0.6665, 0.0571], ["Ga", 0.3326, 0.9997, 0.0575], ["Ga", 0.1675, 0.1682, 0.0571], ["Ga", 0.333, 0.4991, 0.0565], ["Ga", 0.4966, 0.8324, 0.0583], ["Ga", 0.4988, 0.3329, 0.0566], ["Ga", 0.667, 0.6641, 0.0579], ["Ga", 0.8355, 0.0028, 0.0588], ["Ga", 0.6665, 0.1677, 0.0577], ["Ga", 0.8341, 0.5006, 0.0572], ["Ga", 0.0023, 0.8344, 0.0571], ["Ga", 0.0013, 0.3336, 0.057], ["N", 0.0, 0.5, 0.0711], ["N", 0.1667, 0.8333, 0.0711], ["N", 0.0, 0.0, 0.0711], ["N", 0.1667, 0.3333, 0.0711], ["N", 0.3333, 0.6667, 0.0711], ["N", 0.3333, 0.1667, 0.0711], ["N", 0.5, 0.5, 0.0711], ["N", 0.6667, 0.8333, 0.0711], ["N", 0.5, 0.0, 0.0711], ["N", 0.6667, 0.3333, 0.0711], ["N", 0.8333, 0.6667, 0.0711], ["N", 0.8333, 0.1667, 0.0711], ["Ga", 0.0, 0.5, 0.1141], ["Ga", 0.1667, 0.8333, 0.1141], ["Ga", 0.0, 0.0, 0.1141], ["Ga", 0.1667, 0.3333, 0.1141], ["Ga", 0.3333, 0.6667, 0.1141], ["Ga", 0.3333, 0.1667, 0.1141], ["Ga", 0.5, 0.5, 0.1141], ["Ga", 0.6667, 0.8333, 0.1141], ["Ga", 0.5, 0.0, 0.1141], ["Ga", 0.6667, 0.3333, 0.1141], ["Ga", 0.8333, 0.6667, 0.1141], ["Ga", 0.8333, 0.1667, 0.1141], ["N", 0.1667, 0.6667, 0.1281], ["N", 0.3333, 1.0, 0.1281], ["N", 0.1667, 0.1667, 0.1281], ["N", 0.3333, 0.5, 0.1281], ["N", 0.5, 0.8333, 0.1281], ["N", 0.5, 0.3333, 0.1281], ["N", 0.6667, 0.6667, 0.1281], ["N", 0.8333, 1.0, 0.1281], ["N", 0.6667, 0.1667, 0.1281], ["N", 0.8333, 0.5, 0.1281], ["N", 0.0, 0.8333, 0.1281], ["N", 1.0, 0.3333, 0.1281], ["Ga", 0.1667, 0.6667, 0.1711], ["Ga", 0.3333, 1.0, 0.1711], ["Ga", 0.1667, 0.1667, 0.1711], ["Ga", 0.3333, 0.5, 0.1711], ["Ga", 0.5, 0.8333, 0.1711], ["Ga", 0.5, 0.3333, 0.1711], ["Ga", 0.6667, 0.6667, 0.1711], ["Ga", 0.8333, 1.0, 0.1711], ["Ga", 0.6667, 0.1667, 0.1711], ["Ga", 0.8333, 0.5, 0.1711], ["Ga", 0.0, 0.8333, 0.1711], ["Ga", 1.0, 0.3333, 0.1711], ["N", 0.0, 0.5, 0.1852], ["N", 0.1667, 0.8333, 0.1852], ["N", 0.0, 0.0, 0.1852], ["N", 0.1667, 0.3333, 0.1852], ["N", 0.3333, 0.6667, 0.1852], ["N", 0.3333, 0.1667, 0.1852], ["N", 0.5, 0.5, 0.1852], ["N", 0.6667, 0.8333, 0.1852], ["N", 0.5, 0.0, 0.1852], ["N", 0.6667, 0.3333, 0.1852], ["N", 0.8333, 0.6667, 0.1852], ["N", 0.8333, 0.1667, 0.1852], ["Ga", 0.0, 0.5, 0.2282], ["Ga", 0.1667, 0.8333, 0.2282], ["Ga", 0.0, 0.0, 0.2282], ["Ga", 0.1667, 0.3333, 0.2282], ["Ga", 0.3333, 0.6667, 0.2282], ["Ga", 0.3333, 0.1667, 0.2282], ["Ga", 0.5, 0.5, 0.2282], ["Ga", 0.6667, 0.8333, 0.2282], ["Ga", 0.5, 0.0, 0.2282], ["Ga", 0.6667, 0.3333, 0.2282], ["Ga", 0.8333, 0.6667, 0.2282], ["Ga", 0.8333, 0.1667, 0.2282], ["N", 0.1667, 0.6667, 0.2422], ["N", 0.3333, 1.0, 0.2422], ["N", 0.1667, 0.1667, 0.2422], ["N", 0.3333, 0.5, 0.2422], ["N", 0.5, 0.8333, 0.2422], ["N", 0.5, 0.3333, 0.2422], ["N", 0.6667, 0.6667, 0.2422], ["N", 0.8333, 1.0, 0.2422], ["N", 0.6667, 0.1667, 0.2422], ["N", 0.8333, 0.5, 0.2422], ["N", 0.0, 0.8333, 0.2422], ["N", 1.0, 0.3333, 0.2422], ["H", 0.3333, 1.0, 0.2646], ["H", 0.1667, 0.1667, 0.2646], ["H", 0.3333, 0.5, 0.2646], ["H", 0.5, 0.8333, 0.2646], ["H", 0.6667, 0.6667, 0.2646], ["H", 0.6667, 0.1667, 0.2646], ["H", 0.8333, 0.5, 0.2646], ["H", 0.0, 0.8333, 0.2646], ["H", 1.0, 0.3333, 0.2646], ["Sm", 0.4389, 0.1247, 0.6806], ["Sm", 0.4343, 0.648, 0.8698], ["O", 0.5227, 0.529, 0.9589], ["O", 0.6672, 0.3593, 0.9618], ["O", 0.3833, 0.4358, 0.8901], ["O", 0.8718, 0.6712, 0.6568], ["Sm", 0.7468, 0.7723, 0.8179], ["O", 0.7451, 0.3788, 0.8508], ["O", 0.4693, 0.3083, 0.7715], ["O", 0.1281, 0.8592, 0.8902], ["Ga", 0.5868, 0.3415, 0.7363], ["O", 0.999, 0.4967, 0.6536], ["O", 0.6168, 0.309, 0.6541], ["Sm", 0.5299, 0.8695, 0.7995], ["O", 0.9835, 0.5311, 0.9009], ["Sm", 0.6908, 0.7365, 0.9353], ["O", 0.5439, 0.7833, 0.9099], ["O", 0.7801, 0.969, 0.7887], ["O", 0.5846, 0.6989, 0.7152], ["Sm", 0.9218, 0.1145, 0.6794], ["Sm", 0.1819, 0.6244, 0.6805], ["O", 0.8437, 0.947, 0.9078], ["Sm", 0.107, 0.9415, 0.9387], ["Sm", 0.2533, 0.1632, 0.7437], ["Sm", 0.755, 0.1804, 0.7483], ["O", 0.8028, 0.1845, 0.6543], ["O", 0.8935, 0.7999, 0.7214], ["Sm", 0.7535, 0.8484, 0.7443], ["O", 0.5731, 0.6896, 0.7812], ["O", 0.1885, 0.8182, 0.9596], ["O", 0.7938, 0.1995, 0.905], ["O", 0.0928, 0.3263, 0.8943], ["O", 0.1134, 0.3022, 0.6545], ["Sm", 0.6769, 0.9845, 0.8828], ["O", 0.995, 0.2921, 0.7679], ["O", 0.8402, 0.6701, 0.7925], ["O", 0.2307, 0.9939, 0.7782], ["O", 0.5094, 0.9883, 0.9631], ["Ga", 0.107, 0.6876, 0.8786], ["O", 0.1935, 0.1247, 0.9049], ["O", 0.5821, 0.5834, 0.8416], ["O", 0.3049, 0.1775, 0.6548], ["O", 0.5091, 0.267, 0.9068], ["Sm", 0.3718, 0.3231, 0.9344], ["Sm", 0.6806, 0.6302, 0.6795], ["O", 0.2742, 0.4179, 0.7741], ["Sm", 0.3727, 0.8324, 0.9309], ["O", 0.3724, 0.6714, 0.6564], ["Sm", 0.6029, 0.4359, 0.8725], ["Sm", 0.9165, 0.3428, 0.8681], ["O", 0.1544, 0.1936, 0.8418], ["O", 0.4231, 0.3089, 0.7141], ["O", 0.3724, 0.7767, 0.717], ["Sm", 0.2451, 0.8281, 0.7451], ["Sm", 0.8411, 0.4722, 0.8084], ["O", 0.167, 0.3266, 0.9576], ["Sm", 0.8074, 0.3732, 0.6788], ["Ga", 0.2249, 0.3423, 0.8666], ["O", 0.7467, 0.3831, 0.7648], ["Sm", 0.3981, 0.6122, 0.7431], ["O", 0.2743, 0.4848, 0.8373], ["Sm", 0.3065, 0.3609, 0.6779], ["Sm", 0.8888, 0.6152, 0.7442], ["O", 0.5721, 0.0665, 0.781], ["Sm", 0.8409, 0.5313, 0.9363], ["Sm", 0.6234, 0.1738, 0.9351], ["O", 0.6063, 0.2001, 0.7177], ["O", 0.2587, 0.6722, 0.8926], ["Sm", 0.0548, 0.864, 0.6829], ["O", 0.9712, 0.003, 0.9629], ["O", 0.1958, 0.8219, 0.6566], ["O", 0.5004, 0.9954, 0.6551], ["O", 0.9182, 0.3075, 0.7116], ["O", 0.2518, 1.0, 0.7151], ["O", 0.8051, 0.162, 0.9625], ["Sm", 0.9702, 0.1526, 0.8092], ["O", 0.497, 0.4965, 0.6538], ["O", 0.3316, 0.721, 0.7786], ["Sm", 0.1523, 0.5006, 0.9308], ["O", 0.8685, 0.1011, 0.8536], ["O", 0.2226, 0.4727, 0.7128], ["O", 0.3232, 0.9508, 0.8344], ["O", 0.4421, 0.2693, 0.8397], ["Sm", 0.4355, 0.4412, 0.806], ["Sm", 0.9559, 0.1584, 0.9332], ["O", 0.9947, 0.4892, 0.9613], ["O", 0.4878, 0.0102, 0.8979], ["O", 0.3299, 0.6498, 0.9596], ["O", 0.0005, 0.9938, 0.6555], ["O", 0.717, 0.4886, 0.7126], ["O", 0.9507, 0.3451, 0.8197], ["O", 0.7388, 0.0045, 0.7177], ["O", 0.5849, 0.8374, 0.8442], ["O", 0.9733, 0.9093, 0.8298], ["O", 0.701, 0.8356, 0.6571], ["Ga", 0.0728, 0.3272, 0.731], ["O", 0.0586, 0.6401, 0.7791], ["Sm", 0.3513, 0.0817, 0.8757], ["Sm", 0.1523, 0.5081, 0.7973], ["Sm", 0.1039, 0.8215, 0.8128], ["O", 0.7294, 0.6106, 0.9054], ["O", 0.0554, 0.6265, 0.8408], ["O", 0.3018, 0.1271, 0.9612], ["Sm", 0.0101, 0.0146, 0.872], ["Sm", 0.5482, 0.8638, 0.6831], ["Sm", 0.4361, 0.1299, 0.8023], ["O", 0.8683, 0.714, 0.9608], ["O", 0.0915, 0.1778, 0.7178], ["O", 0.0731, 0.6877, 0.7153]]}, "definitions": "The barrier for holes is the channel's valence edge less the insulator's, and that for electrons is the insulator's conduction edge less the channel's. By our own rule, the glass's valence edge passes over one filled level for every 20 anions, which in oxides usually puts it 0.2 to 0.7 eV under the highest, and with nitrogen can put it further. Its conduction edge passes over up to as many empty levels that are spread over fewer than ten atoms.", "run_times": ["r²SCAN and HSE06 on the channel's crystal in our DFT code (4 atoms): 11 s on 16 vCPUs (Intel Xeon).", "melt, quench and vibrations of the glass with PET-MAD, 6 runs (100 atoms): 1,388 to 3,920 s each on 4 vCPUs (AMD EPYC).", "r²SCAN relaxation of the glass in our DFT code, 6 runs (100 atoms): 283 to 720 s each on 16 vCPUs (Intel Xeon).", "levels of the glass in our DFT code, once with HSE06 and twice with dielectric-dependent PBE0, 6 runs (100 atoms): 407 to 651 s each on 16 vCPUs (Intel Xeon).", "melt and quench of the insulator on the channel with PET-MAD, 10 runs (277 atoms): 1,050 to 1,613 s each on 16 vCPUs (AMD EPYC).", "r²SCAN relaxation of the stack in our DFT code, 10 runs (367 atoms): 584 to 917 s each on 16 vCPUs (Intel Xeon)."]}